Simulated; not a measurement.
{"step": "O–H → bare O + H on a nearby anion", "site": "a dangling bond on O, backed by two Hf", "place": "1.2 Å into the amorphous HfO₂ from interface 1, monolayer MoS₂ under amorphous HfO₂", "stack": "amorphous HfO₂ on monolayer MoS₂", "series": ["the step X–H → bare X + H on a nearby anion (X is the site's own atom), at the dangling bonds in a stack of amorphous HfO₂ on monolayer MoS₂"], "model": "The clean cell has 198 atoms and is 12.7 × 11.0 Å in the plane. It repeats 6 Å of monolayer MoS₂ and 13 Å of amorphous HfO₂, with no vacuum. The periodic stack alternates unstrained monolayer MoS₂ with amorphous HfO₂, whose outermost O atoms are 11 Å apart, across van der Waals gaps. One S atom has a weak bond of 2.9 Å to an exposed Hf. The oxide's faces have 2.9 hydroxyl groups per nm². The oxide was melted and quenched alone, between flat walls, on the learned potential NEP89, and then annealed on the learned potential PET-MAD, while a restraint kept the film from polarising along the normal. This one was chosen from 8 that r²SCAN+rVV10 relaxed, by their energies, gaps, built-in fields and odd coordinations. r²SCAN+rVV10 aged it by keeping whichever of 252 local disturbances lowered it without ordering the glass further, and relaxed its atoms and its period. It is one model of many possible local structures.", "method": "Plane-wave PAW DFT in our DFT code, with waves that fade out about a cutoff of 510 eV and end at 561, the one k-point (¼, ¼, ¼) and 0.01 eV of Gaussian smearing. A model of springs sketched routes for this step, with its possible partners and the sides from which they meet. A learned potential followed those, and proposed 3 routes. The meta-GGA r²SCAN took a single point at each one's top, and relaxed the ends of the lowest 2, with all atoms free in a fixed lattice. It ran a climbing-image nudged elastic band of five inner images on 2 of them, and the one with about the lowest top is given, with a preference for the named bonds and for low ends. The screened hybrid HSE06 then relaxed that route's ends and band again. The values in the double range-separated hybrid HISS are single points on HSE06's structures. The values in the GGA RPBE are single points on r²SCAN's structures. In this stack r²SCAN has rVV10 and HSE06 has D3(BJ), and the others have no dispersion. The periodic images of each stage's fitted dipole are removed by this study's own model of layered dielectrics. In the model that corrects for periodic images, the sheet has its bulk crystal's permittivities over one layer's spacing, and a further 0.6 Å of vacuum, with smoothed edges, parts it from the insulator on each side. That width was fitted to the far atoms' potentials in 58 charged states of such stacks with glasses, and in five with h-BN. Every functional's start, top and end were solved with a search for lower electronic states. This is one step at one site of one model, and another mechanism can be lower. The energies have no vibrations, tunnelling or temperature.", "known_errors": "Against 10 measured activation energies of H₂'s reaction with dangling bonds and of the H's loss, with zero-point terms, HSE06 was 0.35 eV off on average (16% of their size). That missed our marks, but beat predicting no change between like cases. The others' mean misses were: HISS 0.36 eV (17%), r²SCAN 0.39 eV (18%). At the Si and Ge of a channel, its barriers counted from H₂ in the gas were on average 0.33 eV too low (21%), and its energies to free an H atom 0.48 eV too high (18%). Some of the measured barriers count from H₂ dissolved in the oxide, which could move that first error by 0.1 eV (6%) either way. Those are all in Si, SiGe, SiC or SiO₂, and no other material's, passivant's or step's energy was checked. In 162 cases drawn at random, a wider search from another seed found a top over 0.1 eV lower in r²SCAN for 11, by up to 1.05 eV (65% of its barrier). In 124 cases, VASP's r²SCAN barrier on the same structures differed by 0.01 eV on average (0.9%).", "notes": ["In r²SCAN another route's end, with the products placed otherwise, lies 0.46 eV under this one's, so the barrier from there is that much higher.", "The two paths differ in whether Hf52–O143 changes, so some of the functionals' spread may come from that."], "conventions": "The reaction energy is the end's less the start's. Each is this route's own local minimum, with the reactants or the products side by side, and their lowest form can lie well under it. Atoms keep their numbers in the clean stack, but for added ones and the site's own H, which follow those, and z runs across the layers. Each near atom is given in one periodic image, so a bond may cross the cell's edge. An IAO charge is an atom's charge in our DFT code's intrinsic atomic orbitals.", "bonds_in_HSE06": {"broken": ["O162–H199"], "formed": ["Hf52–O143", "Hf58–O159", "O161–H199"]}, "barrier_eV": {"HSE06": 0.85, "HISS": 0.97, "r²SCAN": 0.8, "RPBE": 0.74}, "reverse_barrier_eV": {"HSE06": 0.29, "HISS": 0.32, "r²SCAN": 0.28, "RPBE": 0.3}, "reaction_energy_eV": {"HSE06": 0.56, "HISS": 0.65, "r²SCAN": 0.52, "RPBE": 0.44}, "agreement_of_the_functionals": {"spread_of_the_barrier": "0.23 eV, or 27% of HSE06's barrier", "all_give_the_reaction_energy_one_sign": true}, "paths": {"HSE06": {"distance_along_it_angstrom": [0.0, 0.62, 1.27, 1.85, 2.47, 2.91, 3.31], "uncorrected_energy_eV": [0.0, 0.01, 0.1, 0.34, 0.85, 0.62, 0.56], "lengths_angstrom": {"Hf52–O143": [2.91, 2.8, 2.56, 2.4, 2.28, 2.22, 2.16], "Hf58–O159": [2.95, 2.85, 2.63, 2.54, 2.52, 2.51, 2.47], "O161–H199": [2.88, 2.79, 2.39, 1.88, 1.19, 0.99, 0.97], "O162–H199": [0.96, 0.96, 0.96, 0.98, 1.25, 1.78, 2.13]}}, "r²SCAN": {"distance_along_it_angstrom": [0.0, 0.52, 1.15, 1.71, 2.23, 2.62, 3.05], "uncorrected_energy_eV": [0.0, 0.01, 0.1, 0.36, 0.8, 0.6, 0.52], "lengths_angstrom": {"Hf58–O159": [2.89, 2.77, 2.6, 2.53, 2.52, 2.51, 2.46], "O161–H199": [2.84, 2.75, 2.3, 1.79, 1.2, 0.99, 0.98], "O162–H199": [0.97, 0.97, 0.97, 0.99, 1.27, 1.76, 2.15]}}}, "hydrogen's_vibrations_in_r²SCAN": {"moving_atoms_with_all_others_held": ["H199"], "harmonic_modes_per_cm": {"start": [461, 796, 3644], "top": ["942i", 1242, 1527], "end": [735, 860, 3473]}, "zero_point_energy_to_add_eV": {"barrier": {"H": -0.132, "D": -0.094}, "reverse_barrier": {"H": -0.143, "D": -0.101}, "reaction_energy": {"H": 0.01, "D": 0.007}}}, "rates": {"about": "Estimates as (kT/h) exp(−barrier/kT), with any zero-point term above, and with no entropy or tunnelling. They are for atoms that already lie as at that end, so the supply of a reactant isn't in them. A barrier under 0.15 eV has none, nor has a path with no top between its ends, or an end that is held or that lies over a dip. The isotope ratio is from the harmonic partition functions of the modes above. An error of 0.1 eV is a factor of 18 at 125 °C, and of 6 at 400 °C.", "forward at 125 °C": {"log10_per_second": {"HSE06": 3.8, "HISS": 2.3, "r²SCAN": 4.5, "RPBE": 5.2}, "spread_in_decades": 2.9, "rate_over_that_with_D_for_every_moving_H": 3.7}, "forward at 400 °C": {"log10_per_second": {"HSE06": 7.8, "HISS": 6.9, "r²SCAN": 8.1, "RPBE": 8.6}, "spread_in_decades": 1.7, "rate_over_that_with_D_for_every_moving_H": 2.4}, "reverse at 125 °C": {"log10_per_second": {"HISS": 10.7, "RPBE": 10.9}, "spread_in_decades": 0.2, "rate_over_that_with_D_for_every_moving_H": 3.8}, "reverse at 400 °C": {"log10_per_second": {"HISS": 11.8, "RPBE": 12.0}, "spread_in_decades": 0.2, "rate_over_that_with_D_for_every_moving_H": 2.4}}, "electrons_in_HSE06": {"gap of monolayer MoS₂, eV": 2.12, "start": {"iao_charges": {"H199": 0.39, "O162": -0.78, "O161": -0.81}}, "top": {"iao_charges": {"H199": 0.37, "O162": -0.79, "O161": -0.81}}, "end": {"iao_charges": {"H199": 0.4, "O162": -0.78, "O161": -0.79}}}, "ends_in_HSE06": {"start": [{"atom": "H199", "bonds_angstrom": {"O162": 0.961}}, {"atom": "O162", "bonds_angstrom": {"H199": 0.961, "Hf89": 2.121, "Hf74": 2.179}, "bond_angles_degrees": [107.7, 115.4, 119.8]}, {"atom": "O161", "bonds_angstrom": {"Hf60": 2.013, "Hf94": 2.192, "Hf89": 2.237}, "bond_angles_degrees": [103.7, 124.9, 129.9]}], "end": [{"atom": "H199", "bonds_angstrom": {"O161": 0.971}}, {"atom": "O162", "bonds_angstrom": {"Hf74": 1.952, "Hf89": 2.008}, "bond_angles_degrees": [110.5]}, {"atom": "O161", "bonds_angstrom": {"H199": 0.971, "Hf60": 2.164, "Hf94": 2.358, "Hf89": 2.414}, "bond_angles_degrees": [90.3, 97.8, 100.8, 111.8, 125.0, 126.2]}]}, "near_atoms_in_HSE06_angstrom": {"start": {"H199": [0.28, -0.58, -1.42], "O161": [-0.28, 0.82, 1.03], "O162": [1.15, -0.5, -1.02], "Hf89": [1.66, 1.27, 0.03], "Hf74": [1.8, -2.19, 0.19], "O167": [-1.89, -1.59, 1.07], "O144": [1.22, -1.47, 2.08], "Hf94": [-0.76, -0.67, 2.56], "Hf60": [-1.89, 2.04, 1.03], "O127": [0.91, 2.65, -1.11], "O99": [0.02, -3.01, -0.04], "O98": [2.98, -0.49, 0.68], "H192": [-1.95, 2.1, -1.69], "O148": [2.14, 1.7, 1.98], "O137": [-1.84, 2.77, -1.02], "O169": [-2.53, 0.52, 2.48], "O170": [-3.43, 0.97, 0.12], "O187": [0.66, 0.24, 3.75], "O126": [-0.52, 3.69, 1.07], "S43": [-0.18, -1.16, -3.78], "O190": [3.6, 1.77, -0.42], "O172": [-2.11, 2.91, 2.94], "O143": [2.25, -3.76, 1.51], "S13": [3.0, -1.16, -3.75], "Hf52": [4.68, -4.04, 3.09], "Hf58": [6.32, -1.04, 2.92], "O159": [-6.08, -3.79, 3.93]}, "top, those over 0.1 Å from the start": {"H199": [0.0, 0.0, 0.0], "O161": [-0.39, 0.68, 0.9], "O162": [0.92, -0.42, -0.74], "Hf89": [1.82, 1.29, 0.0], "Hf74": [1.72, -2.09, 0.12], "O99": [0.08, -3.14, 0.07], "O190": [3.68, 1.73, -0.47], "O143": [2.47, -3.85, 1.71], "Hf52": [4.4, -3.98, 2.92], "Hf58": [6.3, -1.18, 2.99], "O159": [-6.17, -3.55, 3.8]}, "end, those over 0.1 Å from the start": {"H199": [-0.53, 0.08, 0.12], "O161": [-0.37, 0.71, 0.84], "Hf89": [1.81, 1.22, -0.06], "Hf74": [1.73, -2.03, 0.03], "O144": [1.14, -1.51, 1.98], "Hf94": [-0.83, -0.75, 2.64], "Hf60": [-1.99, 2.13, 1.05], "O99": [0.07, -3.1, 0.02], "O98": [3.09, -0.57, 0.76], "O148": [2.12, 1.6, 1.95], "O190": [3.69, 1.7, -0.47], "O143": [2.5, -3.98, 1.81], "Hf52": [4.36, -4.03, 2.91], "Hf58": [6.31, -1.21, 3.02], "O159": [-6.12, -3.52, 3.84]}}, "other_routes_in_r²SCAN": ["Its top lies 0.15 eV over the given one's."], "run_times": ["r²SCAN relaxation in our DFT code (198 atoms): 98 s on 16 vCPUs (AMD EPYC).", "r²SCAN single point with a search for lower states in our DFT code, 4 runs (198 atoms): 454 to 2,391 s each on 16 vCPUs (AMD EPYC, Intel Xeon).", "sketches of the reaction's routes from a model of springs: 5 s on 2 vCPUs (AMD EPYC).", "searches for saddles and their ends with a learned potential, and not DFT (198 atoms): 19 s on one shared H100.", "r²SCAN single point in our DFT code, 3 runs (198 atoms): 48 to 118 s each on 16 vCPUs (AMD EPYC, AMD EPYC 9755, Intel Xeon).", "r²SCAN relaxation of a reaction's end in our DFT code, 4 runs (198 atoms): 116 to 364 s each on 16 vCPUs (Intel Xeon).", "r²SCAN elastic band in our DFT code, 2 runs (198 atoms): 3,028 to 4,007 s each on 16 vCPUs (Intel Xeon).", "HSE06 relaxation in our DFT code (198 atoms): 648 s on 16 vCPUs (AMD EPYC).", "HSE06 single point with a search for lower states in our DFT code (198 atoms): 58 s on one H200.", "HSE06 relaxation of a reaction's end in our DFT code, 2 runs (198 atoms): 560 to 619 s each on 16 vCPUs (AMD EPYC).", "HSE06 elastic band in our DFT code (198 atoms): 4,299 s on 32 vCPUs (Intel Xeon).", "HSE06 single point with a search for lower states in our DFT code, 3 runs (198 atoms): 2,067 to 4,068 s each on 32 vCPUs (Intel Xeon).", "HISS single point with a search for lower states in our DFT code, 3 runs (198 atoms): 1,429 to 3,680 s each on 32 vCPUs (AMD EPYC, Intel Xeon).", "HISS single point with a search for lower states in our DFT code (198 atoms): 92 s on one H100.", "RPBE single point with a search for lower states in our DFT code, 4 runs (198 atoms): 132 to 148 s each on 16 vCPUs (AMD EPYC).", "r²SCAN displacements of hydrogen in our DFT code, 3 runs (198 atoms): 197 to 382 s each on 16 vCPUs (AMD EPYC, Intel Xeon, Intel Xeon 6975P-C)."]}